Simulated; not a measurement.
{"formula": "VW2Mo5", "space_group": "I4/mmm", "property": "optical response and colour of a metal", "method": {"name": "r²SCAN", "program": "dft", "known_error": "In our tests on 21 metals, its reflectance near 633 nm missed the measured one by 4 percentage points in the median, but by 19 to 28 in copper, TiN and AuAl₂, and in an earlier test by 38 in VN."}, "notes": ["The spectrum is that of independent particles, without local fields or spin–orbit coupling. The free electrons' damping isn't calculated, but taken as 0.1 eV. The transitions between bands are smeared by 0.1 eV, and their lifetimes, which would smooth peaks and dips, are left out.", "A reflectance is a flat surface's at normal incidence, and the colour is that of its mirror reflection in daylight. They and ε are means over polarisations. The film is free-standing and has that mean ε, and the sunlight is AM1.5G. The sphere is far smaller than the wavelength, and a value for a range is a mean over photon energy.", "The lowest plasmon is taken as the first energy at which ε₁ rises through zero with an ε₂ under 2, or under 5 if that zero is sharp. The strongest peak of energy loss can lie far higher. Over 8 eV ε₁ often grazes zero, so the plasmon can be many eV wide, and another zero could have counted. Its energy hasn't been tested against measurement."], "values": {"unscreened_plasma_energy_of_free_electrons_eV": 7.62, "polarisation_of_plasmon_and_onset": "none, as they are those of the mean ε", "lowest_plasmon_eV": 10.84, "interband_onset_eV": null, "reflectance_percent": {"450 nm": 56, "550 nm": 57, "633 nm": 60, "650 nm": 61}, "permittivity_at_633_nm": {"ε1": -2.4, "ε2": 28}, "interband_ε2": {"0.5 eV": 21, "0.75 eV": 21, "1 eV": 28, "1.25 eV": 31, "1.5 eV": 31, "2 eV": 26, "3 eV": 23, "5 eV": 22}, "plasmonic_quality_−ε1/ε2_at_633_nm": 0.09, "colour_CIELAB": {"L*": 80, "a*": 2, "b*": 1, "C*": 2}, "sunlight_absorbed_by_an_opaque_piece_percent": 35, "daylight_through_a_10_nm_film_percent": 16, "width_of_hyperbolic_range_eV": 0.0, "absorption_of_a_small_sphere_in_water_um2_per_um3": {"400 to 700 nm": 9.9, "700 to 1350 nm": 4.1}, "mean_interband_ε2_from_800_to_2500_nm": 27}, "structure": {"cell": {"a": 6.274, "c": 6.27}, "sites": [["V", "2a", 0, 0, 0], ["W", "4c", 0, 0.5, 0], ["Mo", "2b", 0, 0, 0.5], ["Mo", "8f", 0.25, 0.25, 0.25]], "relaxed_in": "r²SCAN", "starting_structure": "a calculated one from the Alexandria database"}, "ground_state": {"method": "r²SCAN", "program": "dft", "energy_above_hull_meV_per_atom": 7, "magnetic_order": "none"}, "notes_on_the_results": {"notes": ["The mean ε₁ first rises through zero at 2.08 eV, but with an ε₂ of 26 that is too damped to count as a plasmon. The lowest zero that is sharp, or has little loss, is the plasmon at 10.84 eV.", "Up to 8 eV, the mean ε₂ of the transitions between bands has local peaks of 32 at 1.6 eV and 26 at 4.6 eV. It is already over 1 at 0.3 eV, the lowest energy that is looked at, so no onset is given. A clear window, in which it stays under 1 just above the plasmon, is looked for only where the plasmon lies under 5 eV.", "The absorption of a small sphere of it in water has no strong, clear peak between 0.5 and 5 eV, but rises to 22 μm² per μm³ by 5 eV. The sphere's plasmon needs ε₁ near −3.5 and a small ε₂."]}, "run_times": {"this_property": ["r²SCAN single point with independent-particle optics (8 atoms, 8×8×8 k-mesh, 78 empty bands, k·p interpolation between the k-points): 14 min on 4 vCPUs (AMD EPYC)."]}}